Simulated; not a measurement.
{"film": "amorphous SiO₂ of ordinary density, built by bond switching", "guest": "Mo", "charge": "0", "method": "Plane-wave PAW DFT in our DFT code, at Γ, in fixed periodic cells with one added atom of the guest. Many starts were proposed by a learned potential, and r²SCAN found every structure here, with a cutoff of 330 eV, coarse grids and a held total spin. Energies are single points at those structures, with a free spin and the program's search for lower electronic states, in r²SCAN, r²SCAN+rVV10 and PBEsol at 570 eV, and in HSE06 and DD-PBE0 at 510 eV. (The cutoffs are smooth, and the program's warnings quote their upper ends, 10% higher.) Another method may prefer another site, spin or path than r²SCAN's. DD-PBE0 is PBE0 with 1/ε∞ of exact exchange, here 0.47. A full shell with a wide gap was tested for a magnetic state only in r²SCAN. There is no spin–orbit coupling, and no thermal or zero-point term. A cell's highest filled and lowest empty Kohn–Sham levels are given where they lie at the guest, shifted for its images, which can put them outside the gap.", "cells": "The film is modelled by 5 periodic cells, with no surface, which were chosen from 12 for a low energy and a wide gap. Each was built from chosen groups, with no dangling bond, by Wooten, Winer and Weaire's bond switching on our own rough springs, at a chosen 2.2 g/cm³, so its chemistry is assumed, and a deposited film has more defects. The learned potential PET-MAD-S 1.6 then relaxed each, with or without a brief anneal, and kept whichever of 50 or more local disturbances lowered it, and r²SCAN+rVV10 relaxed it to zero stress. This record uses 2 of them.", "check_against_measurements": "This film and charge haven't been checked. In the method's main check, which it missed, singly charged ions' barriers in SiO₂ and As₂Se₃ were about a quarter too low. Six looser comparisons were from 56% too low to 31% too high, and four disputed or doubtful measurements were missed by factors of 2 to 9.", "known_errors": "Cells' barriers scatter by a median 21% of their mean. A missed chain leaves a barrier too high, and a missed site too low. Searched twice as hard from another seed, 11 barriers under 2.8 eV moved by a mean of 7% (37% at worst). Higher ones are usually too high: 11 moved by a mean of 12% (39% at worst), mostly downwards. The RPA, at r²SCAN's structures, differed from 113 full shells' barriers by a mean of 4%, and VASP's r²SCAN from 14 barriers by 1%. In cells four times as large, 9 barriers at charge +1 moved by a mean of 1.4%, and 3 other saddles weren't found again. Real films have rarer and deeper traps, and other defects, than a few small cells do.", "film_alone": {"atoms_in_a_cell": {"Si": 36, "O": 72}, "density_g_per_cm3": 2.27, "r²SCAN_permittivity_at_Γ_as_a_median_of_three_cells": {"static": 3.81, "optical": 2.13}, "gap_at_Γ_eV": {"r²SCAN": 6.45, "r²SCAN+rVV10": 6.32, "PBEsol": 5.72, "HSE06": 7.55, "DD-PBE0": 10.63}}, "definitions": "A cell's barrier is the highest top on the lowest chain of hops found that takes the guest from its lowest site to a site at least 10 Å away, and counts from the lowest site. The search, in r²SCAN, pulled the guest from the low sites in many directions, ran elastic bands between some of them, converged the saddles that mattered, and relaxed to both sides of each. The other methods were run only at the first site and r²SCAN's one or two highest tops, so they can miss their own highest. It's that atom's own barrier, with no field and no other defect. The charge is the whole cell's, and the barrier has no correction for its images. The film's strain energy is that of its atoms as they stand, with the guest taken away, over the untouched film. Its lasting change compares the last site with the first, each emptied and relaxed. Two of the film's atoms count as bonded up to 0.33 Å over their covalent radii's sum, unless both are Si, Ge, B or P and they share two or more N, O or C neighbours. A bond is listed as broken or made only if their distance also changes by over 0.5 Å, and a metal's contacts with metals, Si or Ge aren't listed.", "this_charge's_mean_energy_over_the_stablest_at_mid-gap_eV": {"r²SCAN": 0.52, "HSE06": 0.86}, "mean_barrier_eV": {"r²SCAN": 2.13, "r²SCAN+rVV10": 2.12, "PBEsol": 1.97, "HSE06": 2.17, "DD-PBE0": 2.36}, "methods_spread_percent_of_r²SCAN's": 18, "methods_agree_on_the_cells'_order": true, "rates": {"about": "log₁₀ of the rate a second of such a move, from each method's mean barrier, with an assumed prefactor of 10¹³ a second, no field, and the film and the charge unchanged. An error of 0.2 eV is 1.5 powers of ten at 400 °C.", "100 °C": {"r²SCAN": -15.8, "r²SCAN+rVV10": -15.6, "PBEsol": -13.6, "HSE06": -16.3, "DD-PBE0": -18.9, "r²SCAN's_slowest_and_fastest_cells": [-18.8, -12.8]}, "400 °C": {"r²SCAN": -2.9, "r²SCAN+rVV10": -2.9, "PBEsol": -1.7, "HSE06": -3.2, "DD-PBE0": -4.7, "r²SCAN's_slowest_and_fastest_cells": [-4.6, -1.3]}}, "by_cell": {"cell 1": {"search": "237 pulls and 7 bands met 100 sites and 29 converged saddles, in 9,250 force calls, of which the last 3,921 gained little or nothing.", "barrier_eV": {"r²SCAN": 1.91, "r²SCAN+rVV10": 1.84, "PBEsol": 1.76, "HSE06": 2.1, "DD-PBE0": 2.34}, "r²SCAN": {"lowest_site": {"film's_bonds_changed": {"broken": {"Si–O": 1}}, "neighbours_Å": "O 1.95, O 2.43, Si 2.49", "guest's_Bader_charge_e": 0.95, "cell's_moment_μB": 4.0, "guest's_Hirshfeld_moment_μB": 3.59, "highest_filled_level": {"over_the_film's_valence_edge_eV": 3.43, "share_on_the_guest": 0.76}, "lowest_empty_level": {"over_the_film's_valence_edge_eV": 5.8, "share_on_the_guest": 0.74}, "film's_strain_energy_eV": 5.81, "atoms_within_3.6_Å_of_the_guest_xyz": "O 0.69 1.53 -0.99; O -0.53 -2.21 0.86; Si -0.78 1.64 1.71; O 0.62 -2.79 -1.31; Si 0.76 -3.08 0.27; O -1.02 0.61 2.97; O 2.14 -2.45 0.83; Si 0.44 3.03 -1.45; O -2.24 2.33 1.34"}, "highest_top": {"distance_from_the_lowest_site_Å": 5.5, "film's_bonds_changed_since_then": {"made": {"Si–O": 1}}, "neighbours_Å": "O 2.31, O 2.37, Si 3.04", "guest's_Bader_charge_e": 0.57, "cell's_moment_μB": 4.0, "guest's_Hirshfeld_moment_μB": 3.88, "highest_filled_level": {"over_the_film's_valence_edge_eV": 4.22, "share_on_the_guest": 0.37}, "lowest_empty_level": {"over_the_film's_valence_edge_eV": 5.98, "share_on_the_guest": 0.36}, "film's_strain_energy_eV": 2.57, "atoms_within_3.6_Å_of_the_guest_xyz": "O 1.76 -1.26 -0.78; O -1.44 1.58 1.02; Si 2.66 -0.89 0.63; O -0.80 -0.23 2.83; Si 0.83 -0.71 2.83; O 1.36 2.70 0.52; Si -1.94 0.80 2.40; O 3.08 0.70 0.48; O -1.47 2.68 -1.24; O 2.14 -1.47 2.06; Si -1.70 3.04 0.32; Si 2.78 2.19 -0.09"}, "hops": [{"top_eV": 1.58, "neighbours_at_the_top_Å": "O 2.29, O 2.74", "next_site_eV": 0.89, "neighbours_there_Å": "O 1.96, Si 2.47, O 2.79", "guest_moves_Å": 2.8, "film's_largest_move_Å": 1.7, "lesser_sites_passed": 1}, {"top_eV": 1.67, "neighbours_at_the_top_Å": "Si 2.37, O 2.43, O 2.44", "next_site_eV": 0.47, "neighbours_there_Å": "O 1.93, Si 2.50", "guest_moves_Å": 1.6, "film's_largest_move_Å": 0.8}, {"top_eV": 1.81, "neighbours_at_the_top_Å": "O 2.40, O 2.55, Si 2.57", "next_site_eV": 0.29, "neighbours_there_Å": "O 1.99, Si 2.53, O 2.72, O 2.80", "guest_moves_Å": 2.6, "film's_largest_move_Å": 1.2, "lesser_sites_passed": 2}, {"top_eV": 1.91, "neighbours_at_the_top_Å": "O 2.31, O 2.37, Si 3.04", "next_site_eV": 1.0, "neighbours_there_Å": "O 2.22, O 2.47", "guest_moves_Å": 4.4, "film's_largest_move_Å": 1.1, "lesser_sites_passed": 1}, {"top_eV": 1.62, "neighbours_at_the_top_Å": "O 2.37, Si 2.52, O 2.56", "next_site_eV": 0.64, "neighbours_there_Å": "O 1.96, O 2.36, Si 2.47", "guest_moves_Å": 1.9, "film's_largest_move_Å": 1.0, "lesser_sites_passed": 1}, {"top_eV": 1.56, "neighbours_at_the_top_Å": "Si 2.44, O 2.49, O 2.53", "next_site_eV": 0.74, "neighbours_there_Å": "O 2.11, O 2.31, Si 2.43", "guest_moves_Å": 2.5, "film's_largest_move_Å": 1.2}], "film's_bonds_changed_at_the_end": {"made": {"Si–O": 1}}, "lasting_change_in_the_film_eV": 0.12}}, "cell 2": {"search": "13 paths that a learned potential proposed, 310 pulls (26 of them drawing together atoms of the film that had lost a bond) and 13 bands met 121 sites and 41 converged saddles, in 11,201 force calls, of which the last 3,857 gained little or nothing.", "barrier_eV": {"r²SCAN": 2.35, "r²SCAN+rVV10": 2.4, "PBEsol": 2.17, "HSE06": 2.24, "DD-PBE0": 2.38}, "r²SCAN": {"lowest_site": {"film's_bonds_changed": {"broken": {"Si–O": 1}}, "neighbours_Å": "O 1.96, O 2.42, O 2.43, Si 2.51", "guest's_Bader_charge_e": 1.03, "cell's_moment_μB": 4.0, "guest's_Hirshfeld_moment_μB": 3.42, "highest_filled_level": {"over_the_film's_valence_edge_eV": 3.4, "share_on_the_guest": 0.69}, "lowest_empty_level": {"over_the_film's_valence_edge_eV": 5.9, "share_on_the_guest": 0.67}, "film's_strain_energy_eV": 5.69, "atoms_within_3.6_Å_of_the_guest_xyz": "O 0.58 -1.31 1.33; O 2.10 0.93 0.75; O 0.28 2.39 -0.36; Si -1.45 -1.55 -1.34; Si 1.90 2.38 0.04; Si 1.88 -2.21 1.16; O -0.97 2.58 1.91; Si -0.94 3.21 0.43; O -0.30 1.14 -3.23; O -3.02 -1.49 -0.82; O 1.86 -2.95 -0.27; O -1.45 -1.24 -2.96; O -2.52 -1.69 1.82"}, "highest_top": {"distance_from_the_lowest_site_Å": 7.3, "film's_bonds_changed_since_then": {"broken": {"Si–O": 2}, "made": {"Si–O": 1}}, "neighbours_Å": "O 1.98, O 2.14, Si 2.36", "guest's_Bader_charge_e": 1.08, "cell's_moment_μB": 4.0, "guest's_Hirshfeld_moment_μB": 3.45, "highest_filled_level": {"over_the_film's_valence_edge_eV": 3.71, "share_on_the_guest": 0.7}, "lowest_empty_level": {"over_the_film's_valence_edge_eV": 5.19, "share_on_the_guest": 0.54}, "film's_strain_energy_eV": 8.38, "atoms_within_3.6_Å_of_the_guest_xyz": "O 0.19 -1.17 -1.59; O 0.53 0.64 1.97; Si 2.18 -0.53 0.73; Si 0.04 2.10 2.40; O -2.76 0.30 1.66; Si 1.27 -1.25 -2.73; O -1.37 2.53 1.67; O 2.39 -2.14 0.94"}, "hops": [{"top_eV": 2.21, "neighbours_at_the_top_Å": "O 2.15, O 2.25, O 2.61", "next_site_eV": 0.08, "neighbours_there_Å": "O 1.98, O 2.21, Si 2.44", "guest_moves_Å": 0.8, "film's_largest_move_Å": 2.0, "lesser_sites_passed": 1}, {"top_eV": 1.92, "neighbours_at_the_top_Å": "O 2.28, O 2.55, Si 3.03", "next_site_eV": 0.87, "neighbours_there_Å": "O 1.98, O 2.33, Si 2.46", "guest_moves_Å": 3.6, "film's_largest_move_Å": 1.2, "lesser_sites_passed": 2}, {"top_eV": 1.88, "neighbours_at_the_top_Å": "O 2.39, O 2.75", "next_site_eV": 1.17, "neighbours_there_Å": "O 1.95, O 2.40, Si 2.49", "guest_moves_Å": 3.3, "film's_largest_move_Å": 1.8, "lesser_sites_passed": 3}, {"top_eV": 2.35, "neighbours_at_the_top_Å": "O 1.98, O 2.14, Si 2.36", "next_site_eV": 0.92, "neighbours_there_Å": "O 1.97, O 2.37, Si 2.49", "guest_moves_Å": 2.8, "film's_largest_move_Å": 1.8, "lesser_sites_passed": 2}, {"top_eV": 2.25, "neighbours_at_the_top_Å": "O 2.21, O 2.34", "next_site_eV": 1.21, "neighbours_there_Å": "O 1.99, O 2.39, Si 2.49", "guest_moves_Å": 1.8, "film's_largest_move_Å": 1.3}, {"top_eV": 2.03, "neighbours_at_the_top_Å": "O 2.14, O 2.25, O 2.77", "next_site_eV": 0.0, "neighbours_there_Å": "O 1.96, O 2.42, O 2.43, Si 2.51", "guest_moves_Å": 3.1, "film's_largest_move_Å": 1.3, "lesser_sites_passed": 2}], "film's_bonds_changed_at_the_end": "none", "lasting_change_in_the_film_eV": 0.0}}}, "run_times": ["further relaxations at one charge, in r²SCAN at the searches' cutoff, in our DFT code, 2 runs (109 atoms): 1,484 to 5,520 s each on 16 vCPUs (AMD EPYC, Intel Xeon).", "a stretch of the search for hops, in r²SCAN at the searches' cutoff, in our DFT code (109 atoms): 7,806 s on 16 vCPUs (Intel Xeon 6975P-C).", "a stretch of the search for hops, in r²SCAN at the searches' cutoff, in our DFT code, 3 runs (109 atoms): 604 to 1,481 s each on one H100.", "single points in r²SCAN, with the search for lower states, in our DFT code, 7 runs (108 to 109 atoms): 53 to 1,569 s each on 8 vCPUs (AMD EPYC, AMD EPYC 9755, Intel Xeon).", "single points in r²SCAN, then r²SCAN+rVV10, then PBEsol, with the search for lower states, in our DFT code, 6 runs (109 atoms): 167 to 574 s each on 8 vCPUs (AMD EPYC, AMD EPYC 9755, Intel Xeon).", "single points in HSE06, then DD-PBE0, with the search for lower states, in our DFT code, 6 runs (109 atoms): 29 to 43 s each on one H100.", "relaxations of the film with the guest taken out, in r²SCAN at the searches' cutoff, in our DFT code, 2 runs (108 atoms): 150 to 174 s each on 4 vCPUs (AMD EPYC 9755).", "searches for saddles and their ends with a learned potential, and not DFT, 2 runs (109 atoms): 564 to 676 s each on one shared H100.", "saddles from proposed paths, in r²SCAN at the searches' cutoff, in our DFT code (109 atoms): 482 s on one H100."]}